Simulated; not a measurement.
{"formula": "Cu3PSe4", "space_group": "I-42m", "property": "point defect", "of": {"defect": "interstitial H"}, "method": {"name": "r²SCAN supercell at one k-point, searched from several starting structures in PBEsol, corrected for its size, and set against HSE06's band edges", "program": "VASP 6.6.1, with our DFT code for the band edges and the permittivity, and pydefect 0.10.1 for the correction", "known_error": "Hydrogen's levels were 0.07 eV from measured ones on average in eight semiconductors; formation energies were 0.5 eV off for Schottky and Frenkel pairs, nearly all in halides, and a like calculation of neutral oxygen vacancies was 0.8 eV off."}, "notes": ["H₂ is taken as no richer than at 1000 K and 1 bar, and all else is at 0 K.", "Only its likeliest places were calculated, so a lower one may have been missed. Only the nearest neighbours are listed, so longer bonds may be left out.", "The remaining notes are on the crystal's structure and ground state.", "r²SCAN puts Cu's and Ag's filled d levels too high, so such a compound's gap is typically 0.6 to 1.1 eV too narrow, and can close."], "caution": "Some of these results are doubtful; see the notes after them.", "structure": {"cell": {"a": 5.497, "c": 10.826}, "sites": [["Cu", "2a", 0, 0, 0], ["Cu", "4d", 0, 0.5, 0.25], ["P", "2b", 0, 0, 0.5], ["Se", "8i", 0.239, 0.239, 0.3767]], "relaxed_in": "r²SCAN", "starting_structure": "a calculated one from the Open Quantum Materials Database"}, "values": {"host_band_gap_eV": 0.95, "stable_charges": [1, -1], "transition_levels": [{"charges": "+1/-1", "above_valence_band_eV": 0.47, "below_conduction_band_eV": 0.48}], "formation_energy_with_fermi_level_at_valence_band_top_eV": {"+1": 1.25, "-1": 2.18}, "formation_energy_with_fermi_level_in_mid_gap_eV": 1.71, "growth_for_these_energies": {"favours_the_defect": "most", "chemical_potentials_from_elements_at_0_K_eV": {"H": -0.71}, "in_equilibrium_with": ["H₂ gas at 1000 K and 1 bar"]}}, "ground_state": {"method": "r²SCAN", "program": "our DFT code", "energy_above_hull_meV_per_atom": 0, "magnetic_order": "none"}, "notes_on_the_results": {"notes": ["Charges from +1 to −1 were calculated, in a supercell of 48 atoms whose images lie 10.2 Å apart. There, at one mean-value k-point, away from Γ, VASP relaxed eleven defect structures with PBEsol, and then, with r²SCAN, the best at each charge that the defect held. A relaxation stops, often at its first step in the second functional, once it is predicted to gain under 4 meV more in the first or 8 meV in the second, and that gain is counted. One that runs out of steps may have up to 50 meV left. The size correction (after Kumagai and Oba) uses a static permittivity of 14.1 to 14.2 by axis, from our DFT code's perturbation theory with r²SCAN. That functional gives this crystal a direct gap of only 0.28 eV, so the permittivity is a rough one, from a coarse k-mesh that avoids the points of high symmetry.", "Aligned by the mean electrostatic potential, HSE06's valence-band top lies 0.54 eV below r²SCAN's, and its conduction-band bottom 0.13 eV above r²SCAN's, whose gap is 0.27 eV with the supercell's settings. Unless it is said below, a deep level stays put while those edges move, so its depth changes by that edge's shift.", "The level (+1/−1) takes more than one electron at once (negative U), and there the charge 0 lies 0.43 eV higher by a hydrogen-like estimate.", "At a charge of +1, it has 1 Se at 1.56 Å and 1 Cu at 1.84 Å. At a charge of −1, it has 1 P at 1.43 Å.", "Another form of this crystal is 4 meV per atom lower, so this one may be unstable to a distortion that this supercell can't hold."]}, "run_times": {"this_property": ["Our DFT code, r²SCAN single point (8 atoms, 75 k-points): 7 s on 4 vCPUs (AMD EPYC).", "Our DFT code, HSE06 single point with band energies (8 atoms, 5×5×5 k-mesh, bands at 3 k-points): 78 s on 16 vCPUs (AMD EPYC).", "Our DFT code, HSE06 single point (8 atoms, 5×5×5 k-mesh): 36 s on 16 vCPUs (AMD EPYC).", "Our DFT code, r²SCAN single point with band energies (8 atoms, 147 k-points, bands at 4 k-points): 11 s on 4 vCPUs (AMD EPYC).", "Our DFT code, r²SCAN DFPT permittivity and Born charges with their ground state (8 atoms, 75 k-points): 13 min on 4 vCPUs (AMD EPYC).", "Our DFT code, r²SCAN DFPT Γ-point phonons with their ground state (8 atoms, 75 k-points): 15 min on 16 vCPUs (AMD EPYC).", "pydefect, finite-size charge corrections, 11 runs: 2 s each on 4 vCPUs (Intel Xeon), summing to 22 s.", "Its runs, timed or not, include those on the perfect crystal, and any on an element, but not those behind its hull of competing phases."]}}